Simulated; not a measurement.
{"formula": "Cs2AgBiBr6", "space_group": "Fm-3m", "property": "the elastic constants, and the bulk, shear and Young's moduli", "method": {"name": "small strains, starting from the crystal as relaxed in revPBE", "program": "our DFT code", "run_in": "revPBE", "as_run": ["Our DFT code strained the relaxed crystal, in revPBE."], "in_general": "The cell is strained slightly along each independent direction, its atoms are relaxed, and the elastic constants are read from the stresses, in the ground state's own method and magnetic order. The moduli are Hill's means for a dense polycrystal at 0 K. They say how a perfect crystal gives at first, and nothing of when it yields or breaks. Our DFT code, VASP or ABINIT gives the forces and stresses, and our own scripts fit the constants to them. Outside our DFT code they also relax the atoms, and they correct VASP's stress for its cutoff."}, "notes": ["Our DFT code strained the relaxed crystal, in revPBE."], "structure": {"cell": {"a": 11.727}, "sites": [["Cs", "8c", 0.25, 0.25, 0.25], ["Ag", "4a", 0, 0, 0], ["Bi", "4b", 0.5, 0.5, 0.5], ["Br", "24e", 0.2515, 0, 0]], "relaxed_in": "revPBE", "starting_structure": "a calculated one from the Materials Project"}, "values": {"bulk_modulus_in_GPa": 15, "shear_modulus_in_GPa": 4, "Young's_modulus_in_GPa": 12}, "notes_on_the_results": {"notes": ["Elastic constants in GPa (atoms relaxed under strains of about 1%): C₁₁ = 18.8, C₁₂ = 13.3, C₄₄ = 6.1.", "A polycrystal, by Hill's mean: bulk modulus 15.1 GPa, shear modulus 4.5 GPa, Young's modulus 12.2 GPa, Poisson's ratio 0.37."]}, "run_times": {"this_calculation": ["Our DFT code, revPBE relaxation in a fixed cell for the elastic constants, 3 runs (10 atoms, 4×4×4 k-mesh): from 17 s (2 steps) to 65 s (5 steps) on 4 vCPUs (Intel Xeon), summing to 2.3 min."]}}